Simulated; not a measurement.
{"formula": "K3Au3Sb2", "space_group": "R-3m", "property": "phonon spectrum", "method": {"name": "harmonic phonons by finite displacements in r²SCAN+rVV10", "program": "The DFT code for the forces and phonopy 4.13 for the interpolation, with our own scripts for the force constants and sums", "known_error": "In our tests of r²SCAN on insulators without moments, the highest optical frequency at Γ, without any longitudinal shift, was typically 1.3% from the measured one (91 crystals) and the entropy at 298 K 1.2% (62), with nine in ten within about 6 and 4%, but one soft polar mode was 30% too low."}, "notes": ["The force constants are from frozen waves at 4 distinct wavevectors, on a superlattice that is at least 12 Å across.", "The LO–TO splitting is from Born charges and ε∞ found by perturbation theory with r²SCAN.", "The optical frequencies at Γ are without the shift of the longitudinal modes.", "The sums over the modes are given whether or not the crystal survives to each temperature, and leave out anharmonicity and thermal expansion.", "An instability between the calculated wavevectors could be missed, as could a weak one to a uniform strain.", "The Debye temperature is that of a Debye spectrum with the same mean frequency, and can lie far from the usual one, which rests on the sound waves.", "The dispersion's lines are in the reciprocal axes of the conventional cell, and run from Γ up to the wave that doubles the primitive cell. A point with * is interpolated, which is least sure for the lowest branches, and can make a real mode imaginary. At ζ = 0 the longitudinal modes have their shift for that direction.", "Wavevectors q are in the reciprocal axes of the conventional cell.", "The values leave out spin–orbit coupling.", "The remaining notes are on the crystal's structure and ground state.", "Without spin–orbit coupling, a narrow gap in r²SCAN+rVV10 of a compound of Sb, Te, Hg or Tl can be too wide as well as too narrow.", "With spin–orbit coupling a gap in r²SCAN+rVV10 is usually too narrow, so it needn't be nearer the real one than the gap without."], "values": {"has_imaginary_modes": false, "highest_frequency_cm-1": 198, "optical_frequencies_at_gamma_cm-1": [37, 37, 52, 53, 56, 62, 62, 84, 84, 91, 91, 108, 122, 122, 132, 132, 134, 152, 152, 170, 191], "highest_longitudinal_frequency_at_gamma_cm-1": 198, "frequencies_at_zone_boundary_cm-1": {"q = (0, 0, 3/2)": [21, 21, 33, 37, 37, 52, 62, 65, 65, 71, 71, 72, 104, 104, 108, 120, 120, 131, 131, 135, 154, 154, 171, 198], "q = (0, 1/2, 1)": [24, 31, 32, 39, 42, 42, 43, 53, 55, 58, 79, 80, 97, 106, 110, 112, 126, 136, 136, 141, 142, 152, 178, 186], "q = (1/2, 0, 1/2)": [25, 31, 32, 40, 43, 46, 48, 50, 56, 57, 78, 83, 97, 102, 112, 118, 126, 128, 136, 137, 142, 154, 179, 190]}, "dispersion_cm-1": {"(ζ, 0, 0)": {"ζ = 0": [0, 0, 0, 37, 38, 52, 53, 56, 62, 63, 84, 89, 91, 91, 108, 122, 123, 132, 132, 134, 152, 162, 170, 191], "ζ = 3/8*": [24, 25, 34, 36, 42, 47, 48, 51, 57, 57, 78, 83, 99, 104, 114, 115, 119, 132, 133, 137, 147, 154, 179, 189], "ζ = 3/4*": [24, 26, 31, 35, 35, 50, 55, 57, 60, 61, 75, 81, 101, 105, 107, 117, 119, 133, 134, 138, 151, 154, 171, 193], "ζ = 9/8*": [16, 22, 29, 36, 36, 51, 59, 61, 62, 69, 75, 78, 98, 102, 107, 119, 121, 132, 132, 139, 154, 155, 168, 196], "ζ = 3/2": [24, 31, 32, 39, 42, 42, 43, 53, 55, 58, 79, 80, 97, 106, 110, 112, 126, 136, 136, 141, 142, 152, 178, 186]}, "(ζ, ζ, 0)": {"ζ = 0": [0, 0, 0, 37, 38, 52, 53, 56, 62, 63, 84, 89, 91, 91, 108, 122, 123, 132, 132, 134, 152, 162, 170, 191], "ζ = 1/6*": [17, 22, 33, 34, 39, 49, 49, 53, 57, 59, 81, 84, 100, 101, 112, 116, 116, 133, 134, 136, 152, 153, 178, 189], "ζ = 1/4*": [23, 28, 34, 36, 41, 48, 49, 51, 54, 56, 79, 82, 102, 105, 110, 116, 122, 128, 136, 137, 147, 151, 181, 187], "ζ = 1/3*": [26, 31, 32, 38, 39, 49, 49, 49, 53, 54, 78, 80, 103, 107, 110, 116, 122, 128, 137, 141, 145, 148, 184, 184], "ζ = 1/2": [24, 31, 32, 39, 42, 42, 43, 53, 55, 58, 79, 80, 97, 106, 110, 112, 126, 136, 136, 141, 142, 152, 178, 186]}, "(0, 0, ζ)": {"ζ = 0": [0, 0, 0, 37, 37, 52, 53, 62, 62, 71, 84, 84, 91, 91, 116, 122, 122, 132, 132, 134, 152, 152, 170, 198], "ζ = 3/8*": [8, 8, 15, 37, 37, 52, 55, 63, 63, 72, 81, 81, 94, 94, 111, 122, 122, 132, 132, 138, 153, 153, 169, 198], "ζ = 3/4*": [14, 14, 26, 37, 37, 52, 58, 63, 63, 73, 77, 77, 99, 99, 105, 121, 121, 131, 131, 141, 153, 153, 168, 198], "ζ = 9/8*": [19, 19, 31, 37, 37, 52, 61, 65, 65, 72, 73, 73, 102, 102, 105, 120, 120, 131, 131, 138, 154, 154, 169, 198], "ζ = 3/2": [21, 21, 33, 37, 37, 52, 62, 65, 65, 71, 71, 72, 104, 104, 108, 120, 120, 131, 131, 135, 154, 154, 171, 198]}}, "density_of_states": {"bin_width_cm-1": 10, "percent_of_modes": [0, 1, 7, 12, 7, 13, 2, 5, 3, 3, 7, 9, 3, 11, 4, 5, 0, 3, 3, 2]}, "mean_frequency_cm-1": 92, "mean_frequency_by_element_cm-1": {"K": 104, "Au": 64, "Sb": 116}, "debye_temperature_of_the_mean_frequency_K": 176, "widest_gap_cm-1": 6, "branch_groups": [{"branches": 22, "range_cm-1": [0, 162], "kinetic_energy_percent": {"K": 41, "Au": 38, "Sb": 22}}, {"branches": 2, "range_cm-1": [168, 198], "kinetic_energy_percent": {"Sb": 62, "Au": 34}}], "zero_point_energy_meV_per_atom": 17.1, "vibrational_free_energy_meV_per_atom": {"50 K": 15, "100 K": 5, "200 K": -29, "298 K": -75, "600 K": -261, "1000 K": -568}, "vibrational_entropy_J_per_K_mol_atoms": {"50 K": 11.8, "100 K": 24.4, "200 K": 40.2, "298 K": 49.8, "600 K": 67.1, "1000 K": 79.8}, "isochoric_heat_capacity_J_per_K_mol_atoms": {"50 K": 14.7, "100 K": 21.1, "200 K": 23.8, "298 K": 24.4, "600 K": 24.8, "1000 K": 24.9}, "isochoric_specific_heat_at_298_K_J_per_g_K": 0.205, "mean_on_site_force_constant_N_per_m": {"K": 27, "Au": 75, "Sb": 115}, "rms_displacement_along_one_axis_at_298_K_Å": {"K": 0.172, "Au": 0.162, "Sb": 0.129}, "rms_displacement_along_one_axis_at_0_K_Å": {"K": 0.069, "Au": 0.045, "Sb": 0.042}, "rms_displacement_by_axis_at_298_K_Å": {"K": {"c": 0.191, "perpendicular to c": 0.162}, "Au": {"c": 0.17, "perpendicular to c": 0.158}, "Sb": {"c": 0.114, "perpendicular to c": 0.136}}}, "structure": {"cell": {"a": 6.154, "c": 21.542}, "sites": [["K", "3a", 0, 0, 0], ["K", "6c", 0, 0, 0.4204], ["Au", "9d", 0.5, 0, 0.5], ["Sb", "6c", 0, 0, 0.2599]], "relaxed_in": "r²SCAN+rVV10", "starting_structure": "a measured one from the Crystallography Open Database"}, "ground_state": {"method": "r²SCAN+rVV10", "program": "dft", "energy_above_hull_meV_per_atom": 0, "magnetic_order": "none"}, "notes_on_the_results": {"notes": ["The zone's boundary is listed only where a wave doubles the cell. The softest mode there has 73% of its kinetic energy on Au and 21% on Sb, and moves the atoms mostly perpendicular to c. Au moves furthest."]}, "run_times": {"this_property": ["r²SCAN+rVV10 single point (8 atoms, 128 k-points): 11 s on 4 vCPUs (AMD EPYC).", "r²SCAN+rVV10 single point, 31 runs: from 10 s (8 atoms, 128 k-points) to 26 s (16 atoms, 64 k-points) on 16 vCPUs (AMD EPYC), summing to 10 min.", "r²SCAN DFPT permittivity and Born charges with their ground state (8 atoms, 108 k-points, 7×7×7 k-mesh for the density and further k-points of its own for the field's response): 98 s on 16 vCPUs (AMD EPYC).", "phonopy, phonon spectrum and thermal properties from given force constants (8 atoms): 2 s on 4 vCPUs (Intel Xeon).", "phonopy, phonon density of states from given force constants (8 atoms): 1 s on 4 vCPUs (Intel Xeon).", "phonopy, phonon dispersion from given force constants (8 atoms): 1 s on 4 vCPUs (Intel Xeon).", "Together these used 3.1 vCPU-hours."]}}